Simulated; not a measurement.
{"formula": "CoRuRh6", "space_group": "P4/mmm", "property": "magnetic ground state among collinear orders", "method": {"name": "r²SCAN", "program": "dft", "known_error": "On metals of V to Ni other than oxides and halides in our tests, it told rightly whether a magnet has a net moment or is an antiferromagnet in 82 of 96, made strong magnets' net moments 14% too large on average, and gave moments to 13 of 22 that have no magnetic order. Its competing phases and elements may have used any of our builds. Put on one zero, their energies agreed within 0.13 meV per atom in nine of ten, but about one magnetic run in fifty ended in another state."}, "notes": ["The moments are spins alone, and a site's is that within a sphere whose radius is about 0.4 of its atom's shortest bond.", "A label such as Rh2 counts that element's sites, in the structure's order.", "r²SCAN puts the magnetic metals Cr, Fe and Co too low in energy beside many of their compounds, so one that has been made can seem unstable, most of all where that element is among its competing phases.", "Plain r²SCAN's moments in the antiferromagnetic metals that we tested were about right where the measured ones are large, but 1 to 2 μB too high where those are about 2 μB or less. Plain r²SCAN also gives moments, small or large, to many metals that have no magnetic order."], "caution": "Some of these results are doubtful; see the notes after them.", "structure": {"cell": {"a": 5.35, "c": 3.757}, "sites": [["Co", "1a", 0, 0, 0], ["Ru", "1c", 0.5, 0.5, 0], ["Rh", "2f", 0, 0.5, 0], ["Rh", "4k", 0.2498, 0.2498, 0.5]], "relaxed_in": "r²SCAN", "starting_structure": "a calculated one from the Alexandria database"}, "values": {"magnetic_order": "antiferromagnetic", "kind_of_order_is_decided_in_this_method": true, "net_moment_μB_per_formula_unit": 0.0, "site_moments_μB": {"Co": [2.2, -2.2], "Rh2": [0.17, -0.17]}, "list_of_orders": [{"order": "the ground state's order (spins opposed in none of the Co–Co pairs at 3.75 Å and all at 5.36 Å)", "energy_meV_per_magnetic_atom": -40}, {"order": "spins opposed in all of the Co–Co pairs at 3.75 Å and all at 5.36 Å", "energy_meV_per_magnetic_atom": -38}, {"order": "parallel spins", "energy_meV_per_magnetic_atom": 0}, {"order": "parallel spins on Co with Ru opposed", "energy_meV_per_magnetic_atom": 12.6}]}, "ground_state": {"method": "r²SCAN", "program": "dft", "energy_above_hull_meV_per_atom": 27}, "notes_on_the_results": {"notes": ["By their coarse meshes of k-points, the list's energies can be several meV off.", "Spins are parallel out to 3.76 Å, and opposed in all of the Co–Co pairs at 5.35 Å and in all at 6.54 Å. The spins form alternating (110) layers, 3.8 Å apart.", "This is the lowest state found from eight collinear starts. The list's distances and energies, per Co, are from rougher runs with fewer k-points, on the structure relaxed from parallel spins. With the two compared states relaxed and with the full k-points, this state lies 41 meV per Co below parallel spins. The list leaves out further states, from +28 up.", "By our own fit to the orders' energies, the couplings compete. So a non-collinear order, which this search leaves out, may be lower."]}}